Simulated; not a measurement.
{"formula": "Ca", "space_group": "Im-3m", "property": "dilute substitutional solute", "of": {"solute": "Al"}, "method": {"name": "r²SCAN supercell, relaxed in a fixed cell and corrected for its strain", "program": "dft", "known_error": "In pure non-magnetic metals, plain r²SCAN missed 22 measured heats of solution by 0.13 eV on average and up to 0.5, 32 changes of volume by 0.6 Å³ and up to 3.8, with transition metals' the worst, and 18 bindings with a vacancy by 0.07 eV and up to 0.2, and all three heats at saturation were 0.3 to 0.7 eV too high."}, "notes": ["One atom of Al took the place of one of Ca in a supercell of 54 atoms that repeats every 13.3 Å, and the atoms were relaxed in the fixed cell.", "The remaining notes are on the crystal's structure and ground state.", "A real form can lie above another if it is made at high pressure or temperature. DFT can also misrank two forms, as r²SCAN puts rutile above anatase, and hcp Co above bcc."], "caution": "The crystal's structure or ground state is in some doubt; see the notes after the results.", "values": {"replaces": "Ca", "heat_of_solution_from_its_element_eV": 0.02, "heat_of_solution_at_saturation_eV": 0.7, "change_of_volume_Å3_per_solute_atom": -43.3, "strongest_binding_with_a_neighbouring_vacancy_eV": null}, "structure": {"cell": {"a": 4.426}, "sites": [["Ca", "2a", 0, 0, 0]], "relaxed_in": "r²SCAN", "starting_structure": "a measured one from the Crystallography Open Database"}, "ground_state": {"method": "r²SCAN", "program": "dft", "energy_above_hull_meV_per_atom": 16, "magnetic_order": "none"}, "notes_on_the_results": {"notes": ["With a vacancy of Ca at 4.43 Å, a check fails. One Ca lies 9.6 Å away, about as far as the supercell reaches, yet its bond to one Ca, which is 9.6 Å from the defect, goes from 4.43 to 4.17 Å. So the distortion may be that of the defect and its copies together, and a lone one's may differ. So any figure below for the binding energy is only as calculated, and doesn't count as a value.", "Its heat of solution is 0.02 eV, counted from fcc Al (space group Fm-3m). At saturation the heat is 0.70 eV, with a chemical potential, counted from the element at 0 K, of −0.68 eV for Al, in equilibrium with elemental Ca and solid Ca₈Al₃ from the Materials Project. The higher the heat at saturation, the less dissolves.", "Relaxing moves the nearest atoms: 14 Ca by between 0.37 Å inwards and 0.11 Å outwards. The Al stays on the site, and as nearest neighbours has 14 Ca at 3.47 to 4.53 Å. By the cell's stress and the host's bulk modulus, each atom of Al would shrink the crystal by 43.3 Å³, or 100% of a mean atom's volume. For the fixed cell's strain, 0.03 eV has been taken off its energy there. For a large misfit, larger cells changed the heats by up to 0.2 eV in our three tests, and may change them by more. One Ca lies 11.5 Å away, about as far as the supercell reaches, yet its bond to one Ca, which is 7.7 Å from the defect, goes from 3.83 to 3.96 Å. So the distortion may be that of the defect and its copies together, and a lone one's may differ. This state has no moments, and no run started with one on the solute.", "Its binding energy with a vacancy of Ca at 4.43 Å is 0.27 eV, so they attract. There the Al moves 0.03 Å away from the empty site. With other neighbours it is −0.20 eV for Ca at 3.83 Å. Each is counted from the solute and the vacancy in cells of their own, with every cell corrected for its strain.", "No site between the atoms was calculated. Each cell was relaxed again after the Al, or a lone vacancy's neighbour, had been pushed 0.3 Å off its place, so that no symmetry could hold it. That gained no more than 0.02 eV. A lower form may still have been missed. Zero-point motion and the entropy of vibrations are left out.", "The remaining notes are on the crystal's structure and ground state.", "Another structure of this formula, a measured one (COD 9011033) in space group Fm-3m, lies 16 meV per atom below the crystal."]}, "run_times": {"this_property": ["Choice of a supercell: 3 s on 16 vCPUs (Intel Xeon).", "r²SCAN single point, 3 runs (1 atom, 2,916 k-points): 5 to 8 s each on 4 vCPUs (Intel Xeon), summing to 21 s.", "r²SCAN single point, 4 runs (54 k-points): from 29 s to 88 s (both of those: 53 atoms) on 16 vCPUs, summing to 4.2 min.", "r²SCAN relaxation in a fixed cell, 12 runs (2×2×2 k-mesh): from 14 s (53 atoms, 4 steps) to 81 s (53 atoms, 5 steps) on 16 vCPUs (AMD EPYC), summing to 8.9 min.", "Together these used 3.5 vCPU-hours.", "Its runs, timed or not, include those on the perfect crystal, but not any shared ones behind its elements' energies and its competing phases."]}}